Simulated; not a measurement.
{"formula": "C21H14BrClN2", "space_group": "P-1", "property": "point defect", "of": {"defect": "C vacancy", "site": ["C", "2i", 0.4392, 0.2132, 0.1676]}, "method": {"name": "HSE06 supercell at one k-point, with the atoms held where r²SCAN+rVV10 left them after a search in PBEsol, and corrected for its size", "program": "VASP 6.6.1, with our DFT code for the band gap and the permittivities, and pydefect 0.10.1 for the correction"}, "notes": ["The remaining notes are on the crystal's structure and ground state.", "In a crystal of molecules, the gap in r²SCAN+rVV10 was typically 35 to 45% narrower than by G₀W₀ in our tests."], "caution": "Some of these results are doubtful; see the notes after them.", "values": {"stable_charges": null, "transition_levels": null}, "structure": {"cell": {"a": 5.809, "b": 8.802, "c": 16.182, "alpha": 85.43, "beta": 85.9, "gamma": 87.03}, "sites": [["C", "2i", 0.0049, 0.2645, 0.3325], ["C", "2i", 0.026, 0.6347, 0.2248], ["C", "2i", 0.0442, 0.0752, 0.851], ["C", "2i", 0.0648, 0.6368, 0.7327], ["C", "2i", 0.1664, 0.8447, 0.1353], ["C", "2i", 0.1757, 0.3395, 0.3689], ["C", "2i", 0.1865, 0.2877, 0.762], ["C", "2i", 0.19, 0.6022, 0.8778], ["C", "2i", 0.2029, 0.6991, 0.1734], ["C", "2i", 0.2205, 0.142, 0.8], ["C", "2i", 0.2253, 0.6608, 0.7952], ["C", "2i", 0.2276, 0.1691, 0.4968], ["C", "2i", 0.3092, 0.2844, 0.4392], ["C", "2i", 0.3352, 0.6365, 0.9375], ["C", "2i", 0.3536, 0.1161, 0.5635], ["C", "2i", 0.352, 0.7053, 0.4825], ["C", "2i", 0.413, 0.7529, 0.7735], ["C", "2i", 0.4392, 0.2132, 0.1676], ["C", "2i", 0.4362, 0.8213, 0.4272], ["C", "2i", 0.4813, 0.2709, 0.0858], ["C", "2i", 0.4795, 0.6538, 0.5493], ["H", "2i", 0.0509, 0.8496, 0.6519], ["H", "2i", 0.0446, 0.5322, 0.8965], ["H", "2i", 0.0719, 0.9614, 0.8807], ["H", "2i", 0.0626, 0.1214, 0.4896], ["H", "2i", 0.1906, 0.6555, 0.4728], ["H", "2i", 0.3028, 0.8957, 0.0947], ["H", "2i", 0.3031, 0.5937, 1.0017], ["H", "2i", 0.322, 0.3402, 0.7215], ["H", "2i", 0.2911, 0.0265, 0.6079], ["H", "2i", 0.2942, 0.1422, 0.1853], ["H", "2i", 0.3671, 0.636, 0.1644], ["H", "2i", 0.3851, 0.0808, 0.7896], ["H", "2i", 0.4154, 0.564, 0.5932], ["H", "2i", 0.4448, 0.7981, 0.7097], ["N", "2i", 0.0638, 0.4891, 0.2677], ["N", "2i", 0.2101, 0.4768, 0.3294], ["Br", "2i", 0.2896, 0.2184, 0.0029], ["Cl", "2i", 0.2735, 0.8916, 0.3454]], "relaxed_in": "r²SCAN+rVV10", "starting_structure": "a measured one from the Crystallography Open Database"}, "ground_state": {"method": "r²SCAN+rVV10", "program": "our DFT code", "energy_above_hull_meV_per_atom": 283, "magnetic_order": "none"}, "notes_on_the_results": {"notes": ["Charges from +2 to −2 were calculated, in a supercell of 156 atoms whose images lie 10.3 Å apart. There, at one mean-value k-point, away from Γ, VASP relaxed twelve defect structures with PBEsol, and then, with r²SCAN+rVV10, the best at each charge that the defect held. A relaxation stops, often at its first step in the second functional, once it is predicted to gain under 4 meV more in the first or 8 meV in the second, and that gain is counted. One that runs out of steps may have up to 50 meV left. The size correction (after Kumagai and Oba) uses a static permittivity of 2.6 to 4.2 by axis. Of three sites it is on the one that is lowest at a charge of 0, by 0.26 and 2.11 eV in PBEsol. Its other charges were started only there, and on another site its levels may differ. Of the 21 sites that C has, only three were calculated.", "VASP then ran HSE06 on three of the defect's structures and on the perfect cell, with the atoms held. Those are the states that were stable in r²SCAN or might become so, and the hybrid hasn't tested any other charge. The valence-band top is the perfect cell's highest level, moved by r²SCAN's step from its k-point to the true top, and the gap of 4.0 eV is HSE06's by our DFT code.", "Its levels in HSE06 aren't settled, since not every run finished soundly.", "Counting from the valence-band top, the study from r²SCAN+rVV10's energies, in the same gap, has no level in the gap.", "These further numbers aren't settled. By HSE06's own states, at +1 and 0, the charge is 0 throughout the gap.", "The remaining notes are on the crystal's structure and ground state.", "Its volume ends 7% smaller than in the measured structure from which it began. The calculation leaves out thermal and zero-point expansion."], "on_the_method": {"known_error": "This sort of defect wasn't checked systematically, but donors' levels deeper than 0.1 eV were 0.3 eV from measured ones on average, and anion vacancies' 0.5 eV."}}, "run_times": {"this_property": ["Our DFT code, r²SCAN single point, 2 runs (78 atoms): 12 s (12 k-points) and 40 s (56 k-points) on 16 vCPUs (Intel Xeon).", "Our DFT code, r²SCAN single point with band energies, 4 runs (78 atoms): from 16 s (24 k-points, bands at 4 k-points) to 74 s (12 k-points, bands at 59 k-points) on 16 vCPUs (Intel Xeon), summing to 2.6 min.", "Our DFT code, HSE06 single point with band energies (78 atoms, 8 k-points, bands at 4 k-points): 5.5 min on 32 vCPUs (Intel Xeon).", "Our DFT code, r²SCAN DFPT Γ-point phonons, permittivity and Born charges with their ground state (78 atoms, 12 k-points, further k-points of its own for the field's response): 4.8 min on 16 vCPUs (Intel Xeon).", "pydefect, finite-size charge corrections, 12 runs: 2 to 4 s each on 4 vCPUs, summing to 31 s.", "Its runs, timed or not, include those on the perfect crystal, and the semilocal search for the defect's structures."]}}